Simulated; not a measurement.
{"formula": "Y3NiRh2", "space_group": "P4/mmm", "property": "plasma frequency and Fermi velocity", "method": {"name": "r²SCAN", "program": "The DFT code and BoltzTraP2 26.3.1", "known_error": "In our tests on 28 metals, its plasma frequencies missed the measured ones by 13% in the median and were mostly too high, most of all in the magnets Fe and FeSn, at 1.7 and 2.6 times the measured."}, "notes": ["BoltzTraP2 interpolated the bands from 2730 irreducible k-points. The sums over the Fermi surface are at 300 K, without spin–orbit coupling. The plasma frequency is Drude's, unscreened. All electrons are taken to have one mean free path λ, which isn't calculated. Correlations that make electrons heavier are left out."], "values": {"plasma_frequency_eV": 4.53, "rms_fermi_velocity_1e5_m_per_s": 5.44, "resistivity_times_mean_free_path_1e-16_ohm_m2": 14.3, "lowest_plasma_frequency_eV": 4.05, "highest_plasma_frequency_eV": 5.37, "resistivity_times_mean_free_path_along_best_axis_1e-16_ohm_m2": 11.8, "resistivity_times_mean_free_path_along_worst_axis_1e-16_ohm_m2": 16.0}, "structure": {"cell": {"a": 3.386, "c": 10.304}, "sites": [["Y", "1a", 0, 0, 0], ["Y", "2g", 0, 0, 0.3356], ["Ni", "1d", 0.5, 0.5, 0.5], ["Rh", "2h", 0.5, 0.5, 0.1685]], "relaxed_in": "r²SCAN", "starting_structure": "a calculated one from the Alexandria database"}, "ground_state": {"method": "r²SCAN", "program": "dft", "energy_above_hull_meV_per_atom": 24, "magnetic_order": "none"}, "notes_on_the_results": {"notes": ["The plasma frequency is 4.05 eV in the ab plane and 5.37 along c, with a root mean square of 4.53. On their own k-mesh, these sums have 0.52 states per eV and atom at the Fermi level.", "The resistivity times λ is 16.0 × 10⁻¹⁶ Ω m² in the ab plane and 11.8 along c, with a harmonic mean of 14.3."]}, "run_times": {"this_property": ["r²SCAN single point with band energies, 2 runs (6 atoms, 384 k-points): 20 s (bands at 180 k-points) and 25 s (bands at 72 k-points) on 4 vCPUs (Intel Xeon).", "r²SCAN single point with band energies, 8 runs (6 atoms, 384 k-points): from 6 s (bands at 424 k-points) to 18 s (bands at 320 k-points) on 16 vCPUs, summing to 83 s.", "BoltzTraP2, band interpolation and Boltzmann transport, 5 runs (6 atoms, 5 bands): from 6 s (72 irreducible k-points) to 57 s (2,730 irreducible k-points) on 4 vCPUs (AMD EPYC), summing to 92 s.", "Together these used 31 vCPU-minutes."]}}